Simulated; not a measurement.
{"formula": "C13H10AgF3N4O3S", "space_group": "P-1", "property": "effective masses", "method": {"name": "r²SCAN+rVV10 without spin–orbit coupling or phonons, as the bare bands' conductivity masses, averaged over each edge's carriers at 300 K", "program": "The DFT code and BoltzTraP2 26.3.1"}, "notes": ["A carrier's mass is the harmonic mean over directions.", "The distance to the next band is the least at one k-point, among the states within 0.1 eV of the edge.", "A density-of-states mass gives the effective density of states at 300 K, and can lie under the conductivity mass where a band isn't parabolic.", "Values are capped at 50 mₑ. A heavier mass is only rough, and the interpolation's noise can make it far too light.", "Coordinates of k are in the reciprocal axes of the conventional cell.", "The remaining notes are on the crystal's structure and ground state.", "r²SCAN+rVV10 puts Cu's and Ag's filled d levels too high, so such a compound's gap is typically 0.6 to 1.1 eV too narrow, and can close."], "caution": "Some of these results are doubtful; see the notes after them.", "structure": {"cell": {"a": 8.777, "b": 8.766, "c": 10.68, "alpha": 74.89, "beta": 71.03, "gamma": 84.09}, "sites": [["Ag", "2i", 0.1224, 0.1282, 0.4437], ["C", "2i", 0.0563, 0.3754, 0.7661], ["C", "2i", 0.0918, 0.5449, 0.2237], ["C", "2i", 0.1086, 0.6507, 0.4042], ["C", "2i", 0.1134, 0.284, 0.6718], ["C", "2i", 0.1589, 0.451, 0.1236], ["C", "2i", 0.1744, 0.559, 0.312], ["C", "2i", 0.1904, 0.9964, 0.1898], ["C", "2i", 0.2696, 0.9095, 0.0956], ["C", "2i", 0.3951, 0.947, 0.2881], ["C", "2i", 0.4167, 0.6801, 0.6418], ["C", "2i", 0.4182, 0.8371, 0.0994], ["C", "2i", 0.4823, 0.8595, 0.197], ["C", "2i", 0.5003, 0.2575, 0.9973], ["O", "2i", 0.1164, 0.7575, 0.6652], ["O", "2i", 0.2213, 0.7926, 0.8415], ["O", "2i", 0.3059, 0.969, 0.612], ["N", "2i", 0.0325, 0.2704, 0.5881], ["N", "2i", 0.2501, 0.0127, 0.2863], ["N", "2i", 0.3053, 0.4001, 0.1037], ["N", "2i", 0.3569, 0.3141, 0.0055], ["H", "2i", 0.0754, 0.0548, 0.1897], ["H", "2i", 0.1262, 0.3833, 0.8312], ["H", "2i", 0.0838, 0.4261, 0.0676], ["H", "2i", 0.1679, 0.6638, 0.4752], ["H", "2i", 0.2259, 0.2173, 0.6619], ["H", "2i", 0.2176, 0.8973, 0.0196], ["H", "2i", 0.2891, 0.4985, 0.3072], ["H", "2i", 0.4019, 0.1923, 0.7981], ["H", "2i", 0.4403, 0.9655, 0.3659], ["H", "2i", 0.4361, 0.7221, 0.9363], ["S", "2i", 0.2457, 0.8154, 0.697], ["F", "2i", 0.3935, 0.5345, 0.7234], ["F", "2i", 0.438, 0.6689, 0.5141], ["F", "2i", 0.4464, 0.2665, 0.3565]], "relaxed_in": "r²SCAN+rVV10", "starting_structure": "a measured one from the Crystallography Open Database"}, "values": {"electron_mass_mₑ": 1.3, "electron_masses_by_direction_mₑ": {"along [1−1−1]": 0.45, "at 15° from [11−1]": 6.3, "at 17° from [101]": "over 50"}, "electron_density_of_states_mass_mₑ": 4.1, "effective_density_of_conduction_states_at_300_K_per_cm3": 2.1e+20, "conduction_bottom_at": "zone-boundary point k = (0, 0.5, 0.5)", "distance_to_the_next_conduction_band_eV": 0.1, "hole_mass_mₑ": "over 50", "hole_masses_by_direction_mₑ": {"at 16° from [10−1]": 34, "at 12° from a": "over 50", "at 5° from the normal to the ac plane": "over 50"}, "hole_density_of_states_mass_mₑ": 16, "effective_density_of_valence_states_at_300_K_per_cm3": 1.6e+21, "valence_top_at": "zone-boundary point k = (0.5, 0.5, 0.5)", "distance_to_the_next_valence_band_eV": 0.35}, "ground_state": {"method": "r²SCAN+rVV10", "program": "dft", "energy_above_hull_meV_per_atom": 340, "magnetic_order": "none"}, "notes_on_the_results": {"notes": ["Electrons, whose edge lies at the zone-boundary point k = (0, 0.5, 0.5): 0.45 mₑ along [1−1−1], 6.32 at 15° from [11−1] and 1600 at 17° from [101], with a harmonic mean of 1.26. Their density-of-states mass, with all bands and valleys, is 4.11 mₑ. At the edge's own wavevector, the next band lies 0.27 eV higher. Among the states within 0.1 eV of the edge, that vertical distance falls to about 0.10 eV.", "Holes, whose edge lies at the zone-boundary point k = (0.5, 0.5, 0.5): 34.3 mₑ at 16° from [10−1], 150 at 12° from a and 280 at 5° from the normal to the ac plane, with a harmonic mean of 76. Their density-of-states mass, with all bands and valleys, is 16.0 mₑ. At the edge's own wavevector, the next band lies 0.44 eV lower. Among the states within 0.1 eV of the edge, that vertical distance falls to about 0.35 eV.", "The gap of these bands, 1.58 eV, is well under HSE06's with spin–orbit coupling, 2.68, so their edges may be other states than the real ones, or have other shapes.", "The remaining notes are on the crystal's structure and ground state.", "Its volume ends 6% smaller than in the measured structure from which it began. The calculation leaves out thermal and zero-point expansion."], "on_the_method": {"known_error": "We have no test on bands as narrow as its holes', whose masses depend strongly on the functional, and whose real carriers often hop as small polarons."}}, "run_times": {"this_property": ["r²SCAN+rVV10 single point with band energies, 6 runs (70 atoms, 18 k-points): from 13 s (bands at 1 k-point) to 99 s (bands at 320 k-points) on 16 vCPUs (AMD EPYC), summing to 6.6 min.", "BoltzTraP2, band interpolation and Boltzmann transport (70 atoms, 4 bands, 558 irreducible k-points): 4 s on 4 vCPUs (Intel Xeon).", "Together these used 1.8 vCPU-hours."]}}